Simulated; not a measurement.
{"formula": "Zr2ZnN", "space_group": "P6_3/mmc", "property": "Bader charges", "method": {"name": "r²SCAN, with Bader's analysis of the density", "program": "our DFT code", "known_error": "In our tests on over 100 crystals, our DFT code's and VASP's mean charges of an element differed by 0.01 e in the median, and by about 0.3 e at most, in perchlorates, where our DFT code's match a calculation with all the electrons."}, "notes": ["A Bader charge is not an oxidation state: in a salt it's usually smaller, and in an alloy it also counts how the atoms share the space.", "Our own script averages the atoms' charges, and gives any maximum of the density on a bond between two like atoms of a non-metal or metalloid to those atoms.", "Electrons between the atoms, as in an electride, count as an atom's unless the density has a maximum there."], "caution": "The crystal's structure or ground state is in some doubt; see the notes after the results.", "values": {"mean_charges_e": {"Zr": 1.55, "Zn": -1.12, "N": -1.98}, "mean_basin_volumes_Å3": {"Zr": 14.6, "Zn": 23.6, "N": 12.4}}, "structure": {"cell": {"a": 3.282, "c": 13.971}, "sites": [["Zr", "4f", "1/3", "2/3", 0.5885], ["Zn", "2c", "1/3", "2/3", 0.25], ["N", "2a", 0, 0, 0]], "relaxed_in": "r²SCAN", "starting_structure": "a calculated one from the Open Quantum Materials Database"}, "ground_state": {"method": "r²SCAN", "program": "our DFT code", "energy_above_hull_meV_per_atom": 113, "magnetic_order": "none"}, "notes_on_the_results": {"notes": ["The remaining notes are on the crystal's structure and ground state.", "Another structure of this formula, one built by analogy with a form of Ti₂ZnN, in space group Cmcm, lies 86 meV per atom below the crystal."]}, "run_times": {"this_property": ["Our DFT code, r²SCAN single point with Bader charges (8 atoms, 900 k-points): 20 s on 4 vCPUs (Intel Xeon)."]}}